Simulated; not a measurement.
{"formula": "Ba2LaCu3O7", "space_group": "Pmmm", "property": "band gap", "method": {"name": "HSE06, without phonons or spin–orbit coupling", "program": "dft", "known_error": "In our tests HSE06 left no gap in two magnets that are measured to have one of about 1 eV or more."}, "notes": ["The calculation keeps the crystal's symmetry, so it could miss a gap that needs orbitals or charges to order, or atoms to pair.", "The remaining notes are on the crystal's structure and ground state.", "Without a U, r²SCAN can turn an insulating oxide or halide with moments into a metal.", "r²SCAN can give a metal moments that are too large, or that the real one lacks, and can choose the wrong order."], "caution": "The crystal's structure or ground state is in some doubt; see the notes after the results.", "structure": {"cell": {"a": 3.887, "b": 3.913, "c": 11.781}, "sites": [["Ba", "2q", 0, 0, 0.3214], ["La", "1a", 0, 0, 0], ["Cu", "1h", 0.5, 0.5, 0.5], ["Cu", "2t", 0.5, 0.5, 0.1566], ["O", "1d", 0.5, 0, 0.5], ["O", "2r", 0, 0.5, 0.1346], ["O", "2s", 0.5, 0, 0.1338], ["O", "2t", 0.5, 0.5, 0.3436]], "relaxed_in": "r²SCAN", "starting_structure": "a calculated one from the Materials Project"}, "values": {"band_gap_eV": 0.0, "sizes_of_the_largest_moments_within_atomic_spheres_μB": {"Cu": 0.67}}, "ground_state": {"method": "r²SCAN", "program": "dft", "energy_above_hull_meV_per_atom": 5, "band_gap_eV": 0.0, "magnetic_order": "antiferromagnetic"}, "notes_on_the_results": {"notes": ["The remaining notes are on the crystal's structure and ground state.", "Learned potentials relaxed some other structures of this formula and put them higher, and DFT didn't calculate them, so one may still be lower."]}, "run_times": {"this_property": ["HSE06 single point with band energies, 2 runs (26 atoms, 75 k-points, bands at 5 k-points, spin-polarised): 19 to 24 min each on 32 vCPUs (AMD EPYC).", "PBEsol+U single point, 2 runs (26 atoms, 9 k-points, spin-polarised): 21 to 22 s each on 4 vCPUs (AMD EPYC).", "PBEsol+U search for the lowest filling of the orbitals (26 atoms, 9 k-points, spin-polarised, light settings): 35 s on 4 vCPUs (AMD EPYC).", "Together these used 23 vCPU-hours."]}}